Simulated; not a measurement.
{"formula": "Ba2Au5Ge", "space_group": "Imm2", "property": "optical response and colour of a metal", "method": {"name": "r²SCAN", "program": "dft", "known_error": "In our tests on 21 metals, its reflectance near 633 nm missed the measured one by 4 percentage points in the median, but by 19 to 28 in copper, TiN and AuAl₂, and in an earlier test by 38 in VN."}, "notes": ["The spectrum is that of independent particles, without local fields or spin–orbit coupling. The free electrons' damping isn't calculated, but taken as 0.1 eV. The transitions between bands are smeared by 0.1 eV, and their lifetimes, which would smooth peaks and dips, are left out.", "A reflectance is a flat surface's at normal incidence, and the colour is that of its mirror reflection in daylight. They and ε are means over polarisations. The film is free-standing and has that mean ε, and the sunlight is AM1.5G. The sphere is far smaller than the wavelength, and a value for a range is a mean over photon energy.", "r²SCAN puts the filled d bands of Au too high, so any transitions from them begin too low, in a true metal by some tenths of an eV.", "The lowest plasmon is taken as the first energy at which ε₁ rises through zero with an ε₂ under 2, or under 5 if that zero is sharp. The strongest peak of energy loss can lie far higher. Over 8 eV ε₁ often grazes zero, so the plasmon can be many eV wide, and another zero could have counted. Its energy hasn't been tested against measurement."], "structure": {"cell": {"a": 6.565, "b": 6.945, "c": 9.641}, "sites": [["Ba", "2a", 0, 0, 0], ["Ba", "2a", 0, 0, 0.4402], ["Au", "2b", 0, 0.5, 0.5898], ["Au", "8e", 0.2203, 0.216, 0.7208], ["Ge", "2b", 0, 0.5, 0.3229]], "relaxed_in": "r²SCAN", "starting_structure": "a calculated one from the Alexandria database"}, "values": {"unscreened_plasma_energy_of_free_electrons_eV": 2.82, "least_unscreened_plasma_energy_over_polarisations_eV": 1.83, "polarisation_of_plasmon_and_onset": "along a", "lowest_plasmon_eV": 8.88, "interband_onset_eV": null, "reflectance_percent": {"450 nm": 45, "550 nm": 47, "633 nm": 48, "650 nm": 48}, "permittivity_at_633_nm": {"ε1": 0.0, "ε2": 12}, "interband_ε2": {"0.5 eV": 34, "0.75 eV": 50, "1 eV": 33, "1.25 eV": 22, "1.5 eV": 15, "2 eV": 11, "3 eV": 9.9, "5 eV": 5.3}, "colour_CIELAB": {"L*": 74, "a*": -2, "b*": 1, "C*": 2}, "sunlight_absorbed_by_an_opaque_piece_percent": 47, "daylight_through_a_10_nm_film_percent": 34, "width_of_hyperbolic_range_eV": 0.0, "absorption_of_a_small_sphere_in_water_um2_per_um3": {"400 to 700 nm": 22, "700 to 1350 nm": 7.3}, "mean_interband_ε2_from_800_to_2500_nm": 31}, "ground_state": {"method": "r²SCAN", "program": "dft", "energy_above_hull_meV_per_atom": 80, "magnetic_order": "none"}, "notes_on_the_results": {"notes": ["The free electrons' plasma energy is 2.82 eV (3.6 along a, 2.7 along b and 1.8 along c). The plasmon is given for light polarised along a, where the crystal conducts best. That polarisation's ε₁ first rises through zero at 0.58 eV, but with an ε₂ of 42 that is too damped to count as a plasmon. The lowest zero that is sharp, or has little loss, is the plasmon at 8.88 eV.", "Up to 8 eV, the mean ε₂ of the transitions between bands has a local peak of 50 at 0.8 eV. For light polarised along a, the ε₂ of the transitions between bands is already over 1 at 0.3 eV, the lowest energy that is looked at, so no onset is given. A clear window, in which it stays under 1 just above the plasmon, is looked for only where the plasmon lies under 5 eV.", "At 633 nm, by axis, ε is −6.2 + 13i along a, −0.86 + 11i along b and 7.1 + 11i along c. Depending on the polarisation, it reflects 58% along a, 46% along b and 38% along c, a contrast of 20 points.", "The absorption of a small sphere of it in water has no strong, clear peak between 0.5 and 5 eV, but rises to 63 μm² per μm³ by 5 eV. The sphere's plasmon needs ε₁ near −3.5 and a small ε₂.", "From 0.79 eV to 2.62 eV, ε₁ is negative for one polarisation and positive for another, and that is the widest of several such stretches. But to count as hyperbolic it has to be larger in size than ε₂ in both, and no such range is 0.05 eV wide. Within that stretch it comes nearest at 1.96 eV, where ε is −6.2 + 13i along a, −0.84 + 11i along b and 7.1 + 11i along c."]}, "run_times": {"this_property": ["r²SCAN single point with independent-particle optics (8 atoms, 300 k-points, 150-point k-mesh for the optics, 136 bands, k·p interpolation between the k-points): 2.9 min on 4 vCPUs (Intel Xeon)."]}}